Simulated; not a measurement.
{"formula": "PbNb5Se8", "space_group": "C2/m", "property": "magnetic ground state among collinear orders", "method": {"name": "r²SCAN", "program": "dft", "known_error": "On metals with no moment on V to Ni or in an f shell in our tests, it told rightly whether a magnet has a net moment or is an antiferromagnet in 4 of 7, gave moments to 7 of 18 that have no magnetic order, and made weak magnets' moments several times too large. Its competing phases and elements may have used any of our builds. Put on one zero, their energies agreed within 0.13 meV per atom in nine of ten, but about one magnetic run in fifty ended in another state."}, "notes": ["The moments are spins alone, and a site's is that within a sphere whose radius is about 0.4 of its atom's shortest bond.", "A label such as Nb3 counts that element's sites, in the structure's order.", "The values with spin–orbit coupling rest on a further run, with no atom moved and the spins started along c. All the others leave it out.", "The polarisation is averaged over about 0.1 eV."], "caution": "Some of these results are doubtful; see the notes after them.", "values": {"magnetic_order": "ferromagnetic", "kind_of_order_is_decided_in_this_method": false, "net_moment_μB_per_formula_unit": 0.28, "magnetisation_T": 0.011, "site_moments_μB": {"Nb3": 0.08}, "spin_polarisation_at_fermi_level_percent": 10, "with_spin_orbit": {"net_spin_moment_μB_per_formula_unit": 0.19}, "without_it_on_the_same_k_points": {"net_spin_moment_μB_per_formula_unit": 0.28}, "list_of_orders": [{"order": "parallel spins", "energy_meV_per_magnetic_atom": 0}, {"order": "no moments", "energy_meV_per_magnetic_atom": 2.7}]}, "structure": {"cell": {"a": 18.684, "b": 3.468, "c": 9.39, "beta": 103.35}, "sites": [["Pb", "2a", 0, 0, 0], ["Nb", "2d", 0, 0.5, 0.5], ["Nb", "4i", 0.1404, 0, 0.5016], ["Nb", "4i", 0.2128, 0, 0.8727], ["Se", "4i", 0.0692, 0, 0.698], ["Se", "4i", 0.2599, 0, 0.34], ["Se", "4i", 0.3492, 0, 0.9921], ["Se", "4i", 0.4147, 0, 0.6898]], "relaxed_in": "r²SCAN", "starting_structure": "a calculated one from the Materials Project"}, "ground_state": {"method": "r²SCAN", "program": "dft", "energy_above_hull_meV_per_atom": 87}, "notes_on_the_results": {"notes": ["By their coarse meshes of k-points, the list's energies can be several meV off.", "The magnetic order is undecided, since the lowest states are too close to rank with confidence. The values are for one of them. DFT often gives a metal weak moments that the real one lacks, so this one's may not be real.", "This is the lowest state found from seven collinear starts. The list's distances and energies, per magnetic atom, are from rougher runs with fewer k-points, on the structure relaxed from parallel spins. With the two compared states relaxed and with the full k-points, the best other state lies 1.0 meV per magnetic atom higher. The atoms that count as magnetic here are 2/5 of the Nb."]}}